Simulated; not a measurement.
{"formula": "In3SnBi", "space_group": "P2_1/m", "property": "relaxed structure and formation energy", "method": {"name": "r²SCAN+rVV10", "program": "dft"}, "notes": ["DFT took every step of the relaxation. No distortion of lower symmetry was looked for, except any that an order of spins or orbitals brings, so the crystal may be unstable against one.", "The values with spin–orbit coupling rest on a further run, with no atom moved. All the others leave it out.", "The hull is built from a list of measured and predicted phases of these elements, in the same method. Most of those were relaxed by a learned potential and then loosely by DFT, which in a few left the potential's cell as it was.", "Without spin–orbit coupling, which lowers free atoms of Tl, Pb, Bi and Po, the cohesive energy is too high.", "The states at the Fermi level are averaged over about 0.1 eV.", "A label such as In1 counts that element's sites, in the structure's order.", "The formation energy is relative to fcc In, grey Sn and rhombohedral Bi.", "Our list of phases has no other structure of this formula, so none was compared."], "caution": "Some of these results are doubtful; see the notes after them.", "structure": {"cell": {"a": 4.456, "b": 5.546, "c": 11.565, "beta": 105.18}, "sites": [["In", "2e", -0.0834, 0.25, 0.0555], ["In", "2e", 0.4953, 0.25, 0.2591], ["In", "2e", 0.6966, 0.25, 0.6401], ["Sn", "2e", 0.0933, 0.25, 0.4461], ["Bi", "2e", 0.3094, 0.25, 0.8502]], "relaxed_in": "r²SCAN+rVV10", "before_relaxation": {"source": "a calculated one from the Alexandria database", "space_group": "P2_1/m", "cell": {"a": 4.935, "b": 5.057, "c": 11.766, "beta": 101.59}, "sites": [["In", "2e", 0.0503, 0.25, 0.099], ["In", "2e", 0.6486, 0.25, 0.3063], ["In", "2e", 0.841, 0.25, 0.691], ["Sn", "2e", 0.2321, 0.25, 0.4799], ["Bi", "2e", 0.4274, 0.25, 0.8761]]}}, "values": {"formation_energy_eV_per_atom": -0.001, "energy_above_hull_meV_per_atom": 15, "cohesive_energy_eV_per_atom": 2.79, "band_gap_eV": 0.0, "states_at_fermi_level_per_eV_per_atom": 0.39, "unenhanced_sommerfeld_coefficient_mJ_per_K2_per_mol_of_atoms": 0.91, "density_g_per_cm3": 8.09, "volume_Å3_per_atom": 27.58, "magnetic_order": "none", "formation_energy_with_spin_orbit_eV_per_atom": -0.002, "band_gap_with_spin_orbit_eV": 0.0, "states_at_fermi_level_with_spin_orbit_per_eV_per_atom": 0.39, "dimensions_of_bonding": 3, "is_polar": false, "nearest_neighbours_Å": {"In–Sn": 2.96, "In–In": 3.0, "In–Bi": 3.1}, "neighbours": {"In1": "4 In (1 at 3.00, 2 at 3.22 and 1 at 3.37 Å) and 4 Bi (1 at 3.10, 2 at 3.24 and 1 at 3.30 Å)", "In2": "2 Sn at 2.96 and 3.15 Å, 4 In (1 at 3.00, 2 at 3.21 and 1 at 3.37 Å) and 2 Bi at 3.26 Å", "In3": "4 Sn (1 at 3.02, 2 at 3.17 and 1 at 3.20 Å), 2 Bi at 3.14 and 3.33 Å and 2 In at 3.21 Å", "Sn": "6 In at 2.96 to 3.20 Å and 2 Sn at 3.24 Å", "Bi": "8 In at 3.10 to 3.33 Å [hexagonal bipyramid]"}, "lowest_mixture_of_other_formulas": [{"formula": "InBi", "space_group": "F-43m", "share_of_atoms": 0.4, "formation_energy_eV_per_atom": -0.04, "structure_is_from": "the Materials Project"}, {"formula": "In", "share_of_atoms": 0.4}, {"formula": "Sn", "share_of_atoms": 0.2}], "energy_above_that_mixture_meV_per_atom": 15}, "notes_on_the_results": {"notes": ["The crystal's relaxation moved far from the starting structure.", "The InBi in the mixture lies 13 meV per atom below a measured form, which is in space group P4/nmm (COD 9008957).", "No moments survive from a start with parallel spins."], "on_the_method": {"known_error": "On compounds with a large volume per atom in our tests, it missed measured formation enthalpies by 0.06 eV per atom and volumes by 1.7% on average. Its competing phases and elements may have used any of our builds. Put on one zero, their energies agreed within 0.13 meV per atom in nine of ten, but about one magnetic run in fifty ended in another state."}}, "run_times": {"relaxation_and_ground_state": ["The learned potential PET-MAD, first guess at the structure, which DFT may not use (10 atoms): 10 s on 4 vCPUs (AMD EPYC).", "r²SCAN+rVV10 single point, 4 runs (10 atoms): from 16 s (120 k-points, light settings) to 27 s (40 k-points, spin-polarised) on 4 vCPUs (Intel Xeon), summing to 86 s.", "r²SCAN+rVV10 single point, 4 runs (10 atoms): from 6 s (120 k-points, spin-polarised, light settings) to 22 s (352 k-points) on 16 vCPUs, summing to 63 s.", "r²SCAN+rVV10 relaxation, 8 runs (10 atoms): from 5 s (60 k-points, 2 steps) to 34 s (150 k-points, 7 steps) on 16 vCPUs, summing to 2.5 min.", "r²SCAN+rVV10 single point with band energies (10 atoms, 168 k-points, bands at 266 k-points): 25 s on 16 vCPUs (Intel Xeon).", "r²SCAN+rVV10 single point with density of states (10 atoms, 72 k-points, 576-point k-mesh for the density of states): 12 s on 16 vCPUs (AMD EPYC).", "r²SCAN+rVV10+SOC single point with density of states (10 atoms, 72 k-points, 576-point k-mesh for the density of states): 62 s on 16 vCPUs (Intel Xeon).", "Together these used 90 vCPU-minutes."]}}